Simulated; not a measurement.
{"formula": "Rb2ThPuSe4", "space_group": "P2/m", "property": "plasma frequency and Fermi velocity", "method": {"name": "r²SCAN+rVV10", "program": "The DFT code and BoltzTraP2 26.3.1", "known_error": "In our tests on 28 metals, its plasma frequencies missed the measured ones by 13% in the median and were mostly too high, most of all in the magnets Fe and FeSn, at 1.7 and 2.6 times the measured."}, "notes": ["BoltzTraP2 interpolated the bands from 324 irreducible k-points. The sums over the Fermi surface are at 300 K, without spin–orbit coupling. The plasma frequency is Drude's, unscreened. All electrons are taken to have one mean free path λ, which isn't calculated. Correlations that make electrons heavier are left out.", "In reality an actinide's 5f bands are much changed by spin–orbit coupling and by correlation, which are left out, so these figures are only a rough guide wherever those bands reach the Fermi level.", "These are the figures of the magnetic order that is given, and can change much with that order.", "The remaining notes are on the crystal's structure and ground state.", "A partly filled 5f shell has several states in r²SCAN, and a calculation can end in one that is up to 0.1 eV per atom above the lowest, with another gap and another ranking of the magnetic orders. In our tests, r²SCAN's volumes for metals with moments on plutonium ran from 6% too small to 10% too large.", "The ground state's moments on plutonium are the spins alone, without the orbital moments that spin–orbit coupling brings. The real moments on plutonium, and their order, may be quite different, and in many such metals they vanish.", "DFT can miss strong correlation in the 5f bands of plutonium, so the real states at the Fermi level may be quite different.", "r²SCAN+rVV10 can give a metal moments that are too large, or that the real one lacks, and can choose the wrong order."], "caution": "The crystal's structure or ground state is in some doubt; see the notes after the results.", "values": {"plasma_frequency_eV": 0.82, "rms_fermi_velocity_1e5_m_per_s": 1.7, "resistivity_times_mean_free_path_1e-16_ohm_m2": 142, "lowest_plasma_frequency_eV": 0.34, "highest_plasma_frequency_eV": 0.99, "resistivity_times_mean_free_path_along_best_axis_1e-16_ohm_m2": 93.9, "resistivity_times_mean_free_path_along_worst_axis_1e-16_ohm_m2": 812}, "structure": {"cell": {"a": 7.492, "b": 4.321, "c": 8.296, "beta": 107.38}, "sites": [["Rb", "1a", 0, 0, 0], ["Rb", "1e", 0.5, 0.5, 0], ["Th", "1f", 0, 0.5, 0.5], ["Pu", "1g", 0.5, 0, 0.5], ["Se", "2m", 0.2299, 0, 0.7044], ["Se", "2n", 0.2578, 0.5, 0.2974]], "relaxed_in": "r²SCAN+rVV10", "starting_structure": "a calculated one from the Alexandria database"}, "ground_state": {"method": "r²SCAN+rVV10", "program": "dft", "energy_above_hull_meV_per_atom": 24, "magnetic_order": "antiferromagnetic", "kind_of_order_is_decided_in_this_method": false}, "notes_on_the_results": {"notes": ["The plasma frequency is 0.99 eV along a, 0.96 along b and 0.34 normal to the ab plane, with a root mean square of 0.82. On their own k-mesh, these sums have 0.28 states per eV and atom at the Fermi level.", "The resistivity times λ is 93.9 × 10⁻¹⁶ Ω m² along b, 108 along a and 812 normal to the ab plane, with a harmonic mean of 142.", "The remaining notes are on the crystal's structure and ground state.", "The magnetic order is undecided, since the lowest states are too close to rank with confidence.", "Spin–orbit coupling takes the ground state's density of states at the Fermi level from 0.33 to 0.67 per eV per atom. So large a change may come from a sharp peak, and is then unreliable."]}, "run_times": {"this_property": ["r²SCAN+rVV10 single point with band energies, 5 runs (16 atoms, 168 k-points, spin-polarised): from 6.4 min (bands at 46 k-points) to 18 min (bands at 320 k-points) on 16 vCPUs (Intel Xeon), summing to 59 min.", "BoltzTraP2, band interpolation and Boltzmann transport, 3 runs (16 atoms, 16 bands): from 2 s (46 irreducible k-points) to 4 s (324 irreducible k-points) on 4 vCPUs (AMD EPYC), summing to 8 s.", "Together these used 16 vCPU-hours."]}}